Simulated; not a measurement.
{"formula": "KBiP2Se6", "space_group": "P2_1", "property": "electronic permittivity and Born charges", "method": {"name": "HSE06 perturbation theory, with the ions held, on the structure from r²SCAN+rVV10", "program": "dft", "known_error": "In our tests of HSE06 on 19 crystals without moments, the electronic permittivity was typically 2% from the measured one, and at worst 35% too low."}, "notes": ["The indices and the reflectance, at normal incidence, hold well below the gap and above the vibrations, and the polarisability is by Clausius and Mossotti's relation. A single permittivity is a mean over directions, and the single index and the reflectance follow from the mean electronic permittivity. The principal indices are listed lowest first, and the birefringence is their spread.", "Tensors have x along a and y in the plane of a and b, and a Born tensor is that of the atom at its site's listed position, with a row for each direction of the field. An element's sites are numbered in the structure's order.", "The structure's stability wasn't tested in HSE06.", "The values leave out spin–orbit coupling.", "The remaining notes are on the crystal's structure and ground state.", "Without spin–orbit coupling, the gap in r²SCAN+rVV10 of a compound of Pb, Bi or Po can be far wider than the real one, as it is in PbTe and Bi₂Te₃.", "With spin–orbit coupling a gap in r²SCAN+rVV10 is usually too narrow, so it needn't be nearer the real one than the gap without."], "caution": "Some of these results are doubtful; see the notes after them.", "values": {"electronic_permittivity": 7.08, "refractive_index": 2.66, "principal_refractive_indices": [2.547, 2.657, 2.776], "birefringence": 0.229, "reflectance_below_the_gap": 0.206, "electronic_polarisability_Å3_per_formula_unit": 43.2, "electronic_permittivity_tensor": [[7.04, 0, 0.1], [0, 7.71, 0], [0.1, 0, 6.51]], "born_charges_e": [{"site": "K", "mean": 1.42, "tensor": [[1.28, -0.05, 0.1], [0.07, 1.16, -0.01], [0.02, 0.21, 1.83]]}, {"site": "Bi", "mean": 4.87, "tensor": [[5.0, 0.38, 0.31], [-0.33, 5.98, 0.07], [-0.03, 0.24, 3.63]]}, {"site": "P1", "mean": 1.57, "tensor": [[2.47, -0.65, 0.47], [-0.88, 1.99, 1.14], [0.4, -0.48, 0.24]]}, {"site": "P2", "mean": 1.77, "tensor": [[0.59, 0.07, 0.06], [-0.07, 1.45, 0.14], [-0.23, 1.17, 3.27]]}, {"site": "Se1", "mean": -1.5, "tensor": [[-2.09, 0.1, 0.13], [0.44, -1.36, -0.12], [0.2, -0.35, -1.06]]}, {"site": "Se2", "mean": -1.49, "tensor": [[-1.23, 0.07, -0.75], [0.43, -1.51, -0.11], [-0.41, -0.37, -1.74]]}, {"site": "Se3", "mean": -1.77, "tensor": [[-1.95, -1.02, -0.18], [-1.14, -2.54, -0.04], [0.13, 0.31, -0.82]]}, {"site": "Se4", "mean": -1.39, "tensor": [[-0.66, -0.05, 0.08], [0, -0.89, -0.27], [0.28, -0.58, -2.61]]}, {"site": "Se5", "mean": -1.91, "tensor": [[-1.91, 0.02, -0.55], [0.31, -2.74, 0.36], [-0.49, 0.12, -1.08]]}, {"site": "Se6", "mean": -1.57, "tensor": [[-1.51, -0.64, 0.32], [-0.53, -1.52, 0.17], [0.14, 0.22, -1.66]]}]}, "structure": {"cell": {"a": 6.931, "b": 7.632, "c": 10.211, "beta": 91.35}, "sites": [["K", "2a", 0.1958, 0, 0.4968], ["Bi", "2a", 0.2898, 0.763, 0.9788], ["P", "2a", 0.1898, 0.2887, 0.8215], ["P", "2a", 0.3017, 0.5095, 0.6975], ["Se", "2a", 0.0777, 0.6939, 0.2652], ["Se", "2a", 0.0853, 0.7149, 0.7261], ["Se", "2a", 0.1463, 0.41, 0.0177], ["Se", "2a", 0.3353, 0.4206, 0.5021], ["Se", "2a", 0.4268, 0.0945, 0.8228], ["Se", "2a", 0.4373, 0.1003, 0.1904]], "relaxed_in": "r²SCAN+rVV10", "starting_structure": "a measured one from the Crystallography Open Database"}, "ground_state": {"method": "r²SCAN+rVV10", "program": "dft", "energy_above_hull_meV_per_atom": 0, "magnetic_order": "none"}, "notes_on_the_results": {"notes": ["Those differ slightly, which adds to the error of any difference between the runs, and can by itself fail a check.", "The field's first k-mesh was too coarse, so HSE06's response is from a finer one."]}, "run_times": {"this_property": ["HSE06 single point (20 atoms, 8 k-points): 53 s on 16 vCPUs (Intel Xeon).", "HSE06 DFPT permittivity and Born charges with their ground state (20 atoms, 8 k-points): 14 min on 32 vCPUs (Intel Xeon).", "r²SCAN DFPT permittivity and Born charges with their ground state (20 atoms, 8 k-points): 3.0 min on 16 vCPUs (Intel Xeon).", "r²SCAN DFPT permittivity and Born charges with their ground state (20 atoms, 36 k-points, further k-points of its own for the field's response): 69 s on 16 vCPUs (Intel Xeon).", "HSE06 DFPT permittivity and Born charges with their ground state (20 atoms, 36 k-points, further k-points of its own for the field's response): 13 min on 32 vCPUs (Intel Xeon).", "Together these used 16 vCPU-hours."]}}